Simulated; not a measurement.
{"series": "Loss of NMe2 from Ga(NMe2)ₙ(OiPr)₃₋ₙ as a radical, in the gas", "what_changes": "the number of NMe2 ligands, n", "about": "These values are gathered from the members' own records, and the series may have further members that aren't given here. A pair of members is compared in the methods that have both. The methods disagree on it if two put it in opposite orders, each by more than any stated margin, and it's otherwise too close to tell if one is within that margin. Signs are counted likewise. A percentage is null where the mean size is within the margin. Agreement between methods doesn't show that they're right.", "quantities": [{"quantity": "the reaction's enthalpy at 298 K, in kJ/mol", "methods_and_checks": ["Single points, in Gaussian bases, on PBE0-D3(BJ) structures, with shared vibrational and spin–orbit terms. CCSD(T) is in a triple-zeta basis, with MP2's correction to quadruple zeta. A member may never have been made. The check that follows covers only the members that are marked as within it. On 36 measured main-group bond enthalpies (nearly all to H, halogens or alkyls, and none of them to Ga or In), ωB97M-V is off by a mean of 10 kJ/mol (3.1%), and passes the marks that were set beforehand."], "members": [{"member": "Ga(NMe2)(OiPr)2", "ωB97M-V": 304.2, "PBE0-D3(BJ)": 287.1, "r²SCAN-D4": 271.5, "ωB97M(2)": 314.4, "CCSD(T)": 320.4}, {"member": "Ga(NMe2)2(OiPr)", "ωB97M-V": 300.5, "PBE0-D3(BJ)": 284.8, "r²SCAN-D4": 268.5, "ωB97M(2)": 307.7, "CCSD(T)": 312.5}, {"member": "Ga(NMe2)3", "ωB97M-V": 309.8, "PBE0-D3(BJ)": 293.3, "r²SCAN-D4": 276.2, "ωB97M(2)": 317.2, "CCSD(T)": 320.3}], "agreement": {"margin": 4.0, "all methods": {"on_each_member's_sign": {"agree": 3, "disagree": 0}, "on_each_pair's_order": {"agree": 1, "disagree": 0, "too_close_to_tell": 2}}, "PBE0-D3(BJ) against ωB97M-V": {"on_each_member's_sign": {"agree": 3, "disagree": 0}, "on_each_pair's_order": {"agree": 2, "disagree": 0, "too_close_to_tell": 1}, "mean_difference": -16.4, "mean_absolute_difference_as_percent_of_the_mean_size": 5.4, "mean_absolute_difference_in_changes_between_members_as_percent_of_their_mean_size": 15.1}, "r²SCAN-D4 against ωB97M-V": {"on_each_member's_sign": {"agree": 3, "disagree": 0}, "on_each_pair's_order": {"agree": 2, "disagree": 0, "too_close_to_tell": 1}, "mean_difference": -32.8, "mean_absolute_difference_as_percent_of_the_mean_size": 10.7, "mean_absolute_difference_in_changes_between_members_as_percent_of_their_mean_size": 17.2}, "ωB97M(2) against ωB97M-V": {"on_each_member's_sign": {"agree": 3, "disagree": 0}, "on_each_pair's_order": {"agree": 1, "disagree": 0, "too_close_to_tell": 2}, "mean_difference": 8.27, "mean_absolute_difference_as_percent_of_the_mean_size": 2.7, "mean_absolute_difference_in_changes_between_members_as_percent_of_their_mean_size": 32.3}, "CCSD(T) against ωB97M-V": {"on_each_member's_sign": {"agree": 3, "disagree": 0}, "on_each_pair's_order": {"agree": 1, "disagree": 0, "too_close_to_tell": 2}, "mean_difference": 12.9, "mean_absolute_difference_as_percent_of_the_mean_size": 4.2, "mean_absolute_difference_in_changes_between_members_as_percent_of_their_mean_size": 61.3}}}, {"quantity": "the length of the bond that breaks, in Å", "methods_and_checks": ["Relaxed in PBE0-D3(BJ), in the DFT code. On 33 measured gas-phase bond lengths, PBE0-D3(BJ) is off by a mean of 0.009 Å (0.5%), and passes the marks that were set beforehand."], "members": [{"member": "Ga(NMe2)(OiPr)2", "PBE0-D3(BJ)": 1.799}, {"member": "Ga(NMe2)2(OiPr)", "PBE0-D3(BJ)": 1.81}, {"member": "Ga(NMe2)3", "PBE0-D3(BJ)": 1.816}]}]}